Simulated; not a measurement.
{"material": "amorphous SiO₂/largely crystalline HfO₂ with an oxide layer of 50% Ga and 50% Sn, at 3.6×10¹⁴ cations/cm²", "family": "thinner and thicker dipole layers between amorphous silica and largely crystalline hafnia", "design": {"dopant": "Sn", "codopant": "Ga", "share": 50, "cations": 4}, "added_cations_1e14_per_cm2": {"Ga": 1.81, "Sn": 1.81}, "method": "Learned potentials made this structure. NEP89 quenched the two films, and PET-MAD relaxed them, and then, with every mass set to 25 u, melted the middle of the stack at 5000 K, held it at 3200 K for 4.5 ps, cooled it to 1400 K in 9 ps and then to 100 K, and relaxed it. r²SCAN at 500 eV (PAW, Γ point, dipole correction) then relaxed it for up to 12 steps, towards 0.12 eV/Å. Atoms tagged 0 stayed where the potentials put them, and those tagged 2 moved as one body. The undoped stacks' and crystalline oxides' values were calculated beforehand in the DFT code, with the same PAW files. A threshold shift is the vacuum step of a blank, which is the same stack with a layer of HfO₂, less this stack's. The blank's layer has as many cations as this one. What HSE06 adds to the blank is taken from a blank with eight. No cell was tested for whether bonds still join the silica to the hafnia.", "check_against_measurements": "At this dose the method failed its check. With La, Al and Y, mean shifts from the blank were 0.165 V off, where predicting no shift gives 0.166, though the three came out in the measured order. From the stack with no layer, which wasn't the check's zero, they were 0.05 V off. The measured values were interpolated or scaled from other doses, and the other elements and quantities are unchecked at this one. No measured shift was compared for Ga. No measured shift was compared for Sn.", "limits": "There is no silicon channel, gate metal or fixed charge, and the layer was put at the interface by hand. The potentials have no explicit long-range electrostatics. PET-MAD's energies favour large dipoles more than r²SCAN's do, so it probably exaggerates differences between layers. The slab's free faces can set its gap. The melt's height is fixed by an assumed volume for each oxide, which the added thickness mostly repeats.", "note": "This is one small glass. Its step scatters from glass to glass by 0.6 to 1.2 V, depending on the layer, so only the mean of many is a prediction. A state's shares are as the DFT code divides it among the atoms, and another division would give other shares.", "zero_of_the_shifts": "The blank only adds HfO₂ to HfO₂, which should shift nothing, yet its vacuum step lies 0.21 ± 0.05 V from that of the stack with no layer, for an unknown cause. So the zero of these shifts is unsure by about that much, and those from the blank were mostly more negative than the measured ones.", "threshold_shift_of_all_cells_V": {"mean": 0.028, "standard_error": 0.079, "cells": 119, "mean_from_the_stack_with_no_layer": 0.277}, "r2SCAN": {"vacuum_step_hafnia_less_silica_eV": -3.05, "slab_gap_eV": 1.142, "highest_filled_state_shares": {"Si": 0.02, "O": 0.95, "Hf": 0.01, "Ga": 0.02, "Sn": 0.0}, "lowest_empty_state_shares": {"Si": 0.01, "O": 0.5, "Hf": 0.05, "Ga": 0.0, "Sn": 0.45}, "threshold_shift_V": 1.464, "largest_force_left_eV_per_angstrom": 0.588, "dopants": {"Ga": {"effective_coordination_number": 3.66, "oxygen_bond_angstrom": 1.821, "share_of_its_oxygens_on_Si": 0.33, "share_of_its_oxygens_on_Hf": 0.5}, "Sn": {"effective_coordination_number": 4.58, "oxygen_bond_angstrom": 2.012, "share_of_its_oxygens_on_Si": 0.1, "share_of_its_oxygens_on_Hf": 0.9}}, "Si_O_Si_bridges": 44, "oxygens_on_one_Si": 8, "O_O_bonds": 0}, "structure_from_the_learned_potentials": {"cell_angstrom": [10.5, 10.5, 28.0], "elements": "Si Si Si Si O Si O O O O O O O O Si O Si O O O O Si Si O Si O Si Si O Si O Si O O Si O O Si Si O Si O O O Si O Si O O O O O O O O Si O O O Si O O O O O O Si O O O Si O O O O Hf Hf Hf O O Hf O Hf O Hf O O Hf O O Hf Hf O O Hf Hf O O Hf Hf O O O O Hf O O Hf O Hf O O Hf O O O O O O O Hf O O O O Hf Hf O O O O O Hf Hf O O O O O O O O Hf Hf O O O Ga O Ga O O O Sn Sn", "tags": "10110101010010101001100110010000001010010001110011011111001011010101111012222222211112211112212111111122111221212121221211121121221112221212222211111111111", "positions_angstrom": [[6.27, 1.627, 15.433], [0.029, 0.477, 6.331], [4.34, 1.103, 11.111], [1.429, 1.025, 9.992], [0.359, 4.674, 5.692], [9.298, 2.408, 11.064], [9.82, 3.483, 7.714], [8.605, 1.124, 11.779], [0.684, 6.24, 7.902], [5.64, 1.05, 16.873], [0.181, 1.954, 5.68], [3.672, 9.9, 7.984], [10.258, 7.524, 10.113], [10.15, 7.222, 5.703], [4.527, 3.8, 9.657], [7.643, 7.976, 5.781], [10.31, 6.142, 9.264], [6.54, 6.491, 7.579], [8.519, 3.264, 5.411], [3.671, 8.091, 13.097], [1.266, 8.222, 12.218], [5.299, 6.483, 8.591], [2.772, 0.63, 7.382], [2.676, 1.059, 11.008], [8.232, 10.026, 11.463], [7.267, 3.893, 7.634], [9.726, 9.904, 8.852], [2.937, 4.812, 11.722], [4.418, 3.445, 8.083], [9.18, 8.419, 6.208], [9.658, 9.838, 5.532], [4.358, 3.107, 6.512], [4.987, 6.878, 5.5], [2.139, 1.494, 8.61], [0.078, 4.838, 11.888], [1.559, 10.446, 6.54], [7.679, 0.52, 19.05], [0.732, 6.16, 6.272], [6.57, 6.749, 5.991], [5.229, 7.991, 9.187], [3.713, 6.039, 6.163], [9.44, 8.628, 7.827], [3.912, 6.239, 7.767], [5.016, 2.527, 10.562], [4.269, 9.286, 9.39], [2.872, 6.375, 11.289], [8.556, 4.02, 8.588], [9.779, 0.637, 7.776], [6.816, 9.602, 12.001], [9.99, 6.279, 12.391], [2.232, 6.563, 5.77], [0.257, 2.009, 10.486], [5.402, 5.229, 9.656], [9.322, 8.982, 12.112], [8.389, 3.048, 9.866], [10.293, 7.758, 11.75], [7.074, 5.351, 5.34], [8.817, 5.601, 8.911], [9.529, 3.619, 12.126], [9.993, 3.36, 6.103], [0.357, 5.009, 10.276], [4.997, 0.063, 10.019], [3.708, 4.437, 5.815], [0.642, 10.096, 9.676], [3.584, 1.677, 6.423], [1.534, 4.422, 12.448], [7.146, 3.866, 6.009], [3.062, 4.097, 10.262], [3.145, 8.802, 10.455], [8.461, 9.962, 9.836], [2.788, 7.906, 11.753], [5.812, 2.971, 5.779], [2.911, 6.487, 16.903], [0.776, 6.835, 22.607], [7.779, 6.835, 22.6], [4.279, 0.216, 21.129], [6.028, 2.881, 22.23], [7.778, 0.218, 21.131], [6.028, 4.351, 20.837], [9.53, 6.88, 20.644], [9.527, 2.88, 22.236], [4.29, 5.912, 18.95], [2.759, 7.338, 15.006], [7.886, 5.515, 19.003], [9.322, 1.552, 18.464], [6.029, 6.879, 20.644], [9.529, 4.352, 20.846], [0.652, 4.48, 16.139], [9.867, 0.464, 16.776], [5.401, 8.665, 18.042], [4.104, 4.723, 17.272], [7.779, 5.466, 21.126], [7.774, 4.028, 22.657], [2.766, 9.024, 18.125], [0.779, 5.468, 21.132], [6.418, 7.149, 18.536], [6.705, 6.149, 16.838], [7.745, 2.95, 18.703], [7.909, 4.239, 17.13], [2.602, 1.916, 18.495], [4.162, 3.158, 18.818], [6.452, 7.847, 14.147], [2.525, 1.632, 20.647], [2.527, 9.604, 20.846], [9.538, 6.776, 18.463], [0.869, 5.74, 19.032], [1.443, 8.703, 15.544], [0.776, 0.218, 21.132], [6.03, 1.628, 20.646], [5.508, 9.466, 13.561], [2.524, 6.882, 20.648], [4.627, 0.579, 12.576], [4.278, 5.467, 21.128], [1.452, 5.838, 14.904], [4.28, 6.833, 22.602], [8.111, 8.108, 18.504], [9.527, 9.603, 20.84], [4.279, 4.026, 22.655], [4.232, 0.64, 19.009], [6.029, 9.6, 20.84], [5.931, 2.085, 18.604], [5.9, 3.751, 17.24], [0.023, 3.177, 14.921], [0.778, 1.586, 22.607], [4.475, 5.527, 15.281], [1.029, 9.809, 17.104], [2.528, 2.88, 22.232], [9.51, 5.664, 16.756], [7.777, 9.277, 22.657], [0.775, 9.278, 22.658], [0.792, 0.772, 18.97], [6.921, 4.754, 14.406], [4.306, 9.924, 17.109], [2.527, 8.131, 22.234], [4.279, 9.275, 22.656], [0.778, 4.028, 22.66], [7.71, 2.368, 15.836], [7.778, 1.586, 22.606], [6.573, 0.274, 14.641], [4.277, 1.584, 22.601], [2.528, 4.353, 20.843], [9.528, 1.631, 20.65], [6.028, 8.129, 22.23], [9.527, 8.13, 22.23], [2.31, 3.652, 17.166], [5.108, 2.518, 14.791], [0.455, 8.198, 18.221], [5.205, 4.166, 14.068], [4.23, 9.007, 15.382], [6.351, 6.355, 15.032], [2.557, 0.722, 16.891], [9.844, 3.262, 17.511], [4.198, 4.461, 12.615], [9.433, 1.45, 14.811], [2.305, 7.17, 18.629]]}, "structure_after_r2SCAN": {"cell_angstrom": [10.5, 10.5, 28.0], "elements": "Si Si Si Si O Si O O O O O O O O Si O Si O O O O Si Si O Si O Si Si O Si O Si O O Si O O Si Si O Si O O O Si O Si O O O O O O O O Si O O O Si O O O O O O Si O O O Si O O O O Hf Hf Hf O O Hf O Hf O Hf O O Hf O O Hf Hf O O Hf Hf O O Hf Hf O O O O Hf O O Hf O Hf O O Hf O O O O O O O Hf O O O O Hf Hf O O O O O Hf Hf O O O O O O O O Hf Hf O O O Ga O Ga O O O Sn Sn", "tags": "10110101010010101001100110010000001010010001110011011111001011010101111012222222211112211112212111111122111221212121221211121121221112221212222211111111111", "positions_angstrom": [[6.495, 2.308, 15.369], [0.029, 0.477, 6.331], [4.309, 1.232, 11.057], [1.425, 1.058, 9.983], [0.359, 4.674, 5.692], [9.419, 2.514, 11.108], [9.82, 3.483, 7.714], [8.826, 1.206, 11.87], [0.684, 6.24, 7.902], [6.041, 1.877, 16.921], [0.181, 1.954, 5.68], [3.672, 9.9, 7.984], [10.282, 7.55, 10.124], [10.15, 7.222, 5.703], [4.538, 3.889, 9.617], [7.643, 7.976, 5.781], [10.307, 6.158, 9.257], [6.54, 6.491, 7.579], [8.519, 3.264, 5.411], [3.696, 8.646, 13.098], [1.288, 8.392, 12.231], [5.299, 6.483, 8.591], [2.772, 0.63, 7.382], [2.662, 1.092, 11.019], [8.347, 10.165, 11.484], [7.267, 3.893, 7.634], [9.726, 9.904, 8.852], [3.109, 5.035, 11.766], [4.418, 3.445, 8.083], [9.18, 8.419, 6.208], [9.658, 9.838, 5.532], [4.358, 3.107, 6.512], [4.987, 6.878, 5.5], [2.139, 1.494, 8.61], [0.224, 4.944, 11.931], [1.559, 10.446, 6.54], [7.969, 1.59, 19.026], [0.732, 6.16, 6.272], [6.57, 6.749, 5.991], [5.206, 7.997, 9.216], [3.713, 6.039, 6.163], [9.44, 8.628, 7.827], [3.912, 6.239, 7.767], [4.994, 2.604, 10.49], [4.279, 9.319, 9.378], [3.091, 6.62, 11.487], [8.556, 4.02, 8.588], [9.779, 0.637, 7.776], [6.88, 9.946, 12.016], [10.103, 6.37, 12.444], [2.232, 6.563, 5.77], [0.339, 2.134, 10.469], [5.473, 5.252, 9.648], [9.308, 9.008, 12.131], [8.45, 3.137, 9.959], [10.34, 7.837, 11.741], [7.074, 5.351, 5.34], [8.817, 5.601, 8.911], [9.713, 3.674, 12.257], [9.993, 3.36, 6.103], [0.387, 5.064, 10.315], [4.98, 0.081, 10.096], [3.708, 4.437, 5.815], [0.609, 10.141, 9.728], [3.584, 1.677, 6.423], [1.706, 4.63, 12.482], [7.146, 3.866, 6.009], [3.14, 4.321, 10.31], [3.079, 8.916, 10.393], [8.481, 10.037, 9.865], [2.828, 8.162, 11.777], [5.812, 2.971, 5.779], [2.911, 7.362, 16.864], [1.013, 8.001, 22.63], [8.016, 8.0, 22.623], [4.516, 1.381, 21.152], [6.265, 4.046, 22.253], [8.015, 1.383, 21.154], [6.265, 5.516, 20.86], [9.768, 8.045, 20.667], [9.765, 4.045, 22.26], [4.466, 7.038, 18.936], [2.824, 8.381, 14.951], [8.102, 6.64, 19.022], [9.526, 2.659, 18.567], [6.267, 8.044, 20.667], [9.766, 5.517, 20.869], [0.97, 5.747, 16.227], [10.114, 1.556, 16.633], [5.494, 9.725, 18.153], [4.331, 5.712, 17.318], [8.016, 6.631, 21.15], [8.012, 5.194, 22.68], [2.958, 10.05, 18.064], [1.016, 6.633, 21.156], [6.581, 8.263, 18.568], [6.664, 7.084, 16.942], [8.011, 4.051, 18.772], [8.024, 5.437, 17.306], [2.851, 2.959, 18.516], [4.424, 4.215, 18.819], [6.601, 8.569, 14.344], [2.762, 2.797, 20.67], [2.764, 10.769, 20.869], [9.761, 7.964, 18.512], [1.09, 6.845, 19.038], [1.545, 9.777, 15.48], [1.014, 1.384, 21.156], [6.267, 2.794, 20.67], [5.677, 10.118, 13.574], [2.762, 8.048, 20.672], [4.625, 0.998, 12.594], [4.516, 6.632, 21.151], [1.536, 6.869, 14.784], [4.517, 7.998, 22.626], [8.272, 9.2, 18.381], [9.764, 10.768, 20.864], [4.516, 5.191, 22.678], [4.475, 1.713, 18.991], [6.266, 10.766, 20.863], [6.175, 3.074, 18.587], [6.153, 4.639, 17.213], [0.564, 4.354, 14.798], [1.015, 2.751, 22.631], [4.587, 6.195, 15.3], [1.272, 10.856, 17.049], [2.765, 4.045, 22.256], [9.73, 6.751, 16.851], [8.014, 10.442, 22.68], [1.012, 10.443, 22.681], [0.995, 1.907, 18.937], [7.053, 5.483, 14.497], [4.515, 10.94, 17.054], [2.764, 9.296, 22.257], [4.516, 10.44, 22.68], [1.016, 5.194, 22.683], [7.878, 3.186, 15.64], [8.016, 2.751, 22.629], [6.78, 0.962, 14.589], [4.515, 2.749, 22.625], [2.766, 5.518, 20.867], [9.765, 2.797, 20.673], [6.266, 9.294, 22.253], [9.764, 9.295, 22.253], [2.483, 4.68, 17.252], [5.268, 3.173, 14.867], [0.66, 9.329, 18.227], [5.361, 4.801, 14.106], [4.342, 9.852, 15.416], [6.361, 7.042, 15.072], [2.805, 1.756, 16.892], [9.89, 4.216, 17.16], [4.394, 4.68, 12.633], [9.799, 3.048, 15.363], [2.582, 8.203, 18.632]]}, "run_times": ["melt and quench of 2 cells with the learned potential PET-MAD, 64 runs (155 atoms): 1,915 to 4,981 s each on 4 vCPUs (AMD EPYC, Intel Xeon).", "r²SCAN relaxation, 128 runs (155 atoms): 108 to 999 s each on 16 vCPUs (AMD EPYC, Intel Xeon).", "HSE06 single point, 4 runs (155 atoms): 549 to 798 s each on 16 vCPUs (AMD EPYC, Intel Xeon)."]}